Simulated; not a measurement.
{"formula": "CaMgCrO4F", "space_group": "C2/c", "property": "effective masses", "method": {"name": "r²SCAN+U without spin–orbit coupling or phonons, as the bare bands' conductivity masses, averaged over each edge's carriers at 300 K", "program": "The DFT code and BoltzTraP2 26.3.1"}, "notes": ["A carrier's mass is the harmonic mean over directions.", "The distance to the next band is the least at one k-point, among the states within 0.1 eV of the edge.", "The moments are held in their order, which a real crystal may have lost at 300 K. Another order, even of nearly the same energy, can halve or double a heavy mass.", "Values are capped at 50 mₑ. A heavier mass is only rough, and the interpolation's noise can make it far too light.", "These masses can depend strongly on the U, and with the same U two codes differed by a quarter in one of our tests. Real carriers in such a crystal may hop as small polarons, which are left out.", "Coordinates of k are in the reciprocal axes of the conventional cell.", "The remaining notes are on the crystal's structure and ground state.", "r²SCAN+U can choose the wrong magnetic order, or give one to a crystal that really has none."], "caution": "Some of these results are doubtful; see the notes after them.", "values": {"electron_mass_mₑ": 7.7, "electron_masses_by_direction_mₑ": {"along b": 4.3, "along a": 8.1, "normal to the ab plane": 26}, "electron_density_of_states_mass_mₑ": 6.8, "effective_density_of_conduction_states_at_300_K_per_cm3": 4.4e+20, "conduction_bottom_at": "Γ", "distance_to_the_next_conduction_band_of_its_spin_eV": 0.88, "hole_mass_mₑ": 13, "hole_masses_by_direction_mₑ": {"at 3° from a": 4.9, "at 3° from the normal to the ab plane": 42, "along b": "over 50"}, "hole_density_of_states_mass_mₑ": 19, "effective_density_of_valence_states_at_300_K_per_cm3": 2e+21, "valence_top_at": "zone-boundary point k = (0.5, 0.5, −0.5)", "distance_to_the_next_valence_band_of_its_spin_eV": 2.09}, "structure": {"cell": {"a": 6.661, "b": 8.969, "c": 7.075, "beta": 112.92}, "sites": [["Ca", "4e", 0, 0.3323, 0.25], ["Mg", "4a", 0, 0, 0], ["Cr", "4e", 0, 0.6777, 0.25], ["O", "8f", 0.1128, 0.212, 0.6205], ["O", "8f", 0.1742, 0.441, 0.922], ["F", "4e", 0, 0.0813, 0.25]], "relaxed_in": "r²SCAN+U (U = 1 eV on Cr)", "starting_structure": "a calculated one from the Open Quantum Materials Database"}, "ground_state": {"method": "r²SCAN+U", "program": "dft", "energy_above_hull_meV_per_atom": 51, "magnetic_order": "antiferromagnetic", "kind_of_order_is_decided_in_this_method": false}, "notes_on_the_results": {"notes": ["Holes, whose edge lies at the zone-boundary point k = (0.5, 0.5, −0.5): 4.89 mₑ at 3° from a, 42.4 at 3° from the normal to the ab plane and 220 along b, with a harmonic mean of 12.9. Their density-of-states mass, with all bands and valleys, is 18.6 mₑ. At the edge's own wavevector, the next band of its spin lies 2.27 eV lower. Among the states within 0.1 eV of the edge, that vertical distance falls to about 2.09 eV.", "The gap of these bands, 0.71 eV, is well under HSE06's, 2.52, but HSE06 can overstate the gaps of such compounds, so either may be the nearer.", "The remaining notes are on the crystal's structure and ground state.", "The magnetic order is undecided, since the lowest states are too close to rank with confidence.", "The gap depends on the order: in r²SCAN+U and on the same k-points, another state, with a net moment of 1.0 μB per formula unit, has a gap that is 0.27 eV narrower.", "In our tests on oxides of tetravalent or pentavalent Cr, so narrow a gap in r²SCAN with a U was typically a quarter of HSE06's. So it may be several times too narrow, though the only one that we could set against measurement was too wide."], "on_the_method": {"known_error": "We have no test on magnets or on bands as narrow as its electrons' and holes', whose masses depend strongly on the functional and the U, and whose real carriers often hop as small polarons."}}, "run_times": {"this_property": ["r²SCAN+U single point with band energies, 5 runs (16 atoms, 245 k-points, spin-polarised): from 27 s (bands at 1 k-point) to 68 s (bands at 320 k-points) on 16 vCPUs (AMD EPYC), summing to 3.9 min.", "BoltzTraP2, band interpolation and Boltzmann transport (16 atoms, 4 bands, 334 irreducible k-points): 4 s on 4 vCPUs (Intel Xeon).", "Together these used 63 vCPU-minutes."]}}